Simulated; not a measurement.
{"formula": "Ba2LaTaO6", "space_group": "P2_1/c", "property": "point defect", "of": {"defect": "La vacancy"}, "method": {"name": "HSE06 supercell at one k-point, with the atoms held where r²SCAN left them after a search in PBEsol, and corrected for its size", "program": "VASP 6.6.1, with our DFT code for the band gap and the permittivities, and pydefect 0.10.1 for the correction"}, "notes": ["Charges from +3 to −3 were calculated, in a supercell of 80 atoms whose images lie 12.2 Å apart. There, at one mean-value k-point, away from Γ, VASP relaxed 49 defect structures with PBEsol, and then, with r²SCAN, the best at each charge that the defect held. A relaxation stops, often at its first step in the second functional, once it is predicted to gain under 4 meV more in the first or 8 meV in the second, and that gain is counted. One that runs out of steps may have up to 50 meV left. The size correction (after Kumagai and Oba) uses a static permittivity of 31 to 47 by axis.", "Only the nearest neighbours are listed, so longer bonds may be left out.", "In such a compound of Ta, HSE06's gap may be too wide as well as too narrow, and the levels' depths err with it.", "The remaining notes are on the crystal's structure and ground state.", "In a wide-gap oxide of Ti, V, Nb, Ta, Mo or W, the gap in r²SCAN is typically 0 to 15% below the measured edge of absorption, by our tests."], "caution": "Some of these results are doubtful; see the notes after them.", "structure": {"cell": {"a": 6.165, "b": 6.097, "c": 10.537, "beta": 125.15}, "sites": [["Ba", "4e", 0.2585, 0.0067, 0.752], ["La", "2a", 0, 0, 0], ["Ta", "2d", 0.5, 0, 0.5], ["O", "4e", 0.2029, 0.0045, 0.2737], ["O", "4e", 0.3053, 0.7222, 0.0387], ["O", "4e", 0.3227, 0.2395, 0.5391]], "relaxed_in": "r²SCAN", "starting_structure": "a calculated one from the Materials Project"}, "values": {"host_band_gap_eV": 5.09, "stable_charges": null, "transition_levels": [{"charges": "+3/+2", "above_valence_band_eV": 1.19, "below_conduction_band_eV": 3.9}, {"charges": "+2/0", "above_valence_band_eV": null, "below_conduction_band_eV": null}, {"charges": "0/-3", "above_valence_band_eV": 1.36, "below_conduction_band_eV": 3.73}]}, "ground_state": {"method": "r²SCAN", "program": "our DFT code", "energy_above_hull_meV_per_atom": 0, "magnetic_order": "none"}, "notes_on_the_results": {"notes": ["VASP then ran HSE06 on seven of the defect's structures and on the perfect cell, with the atoms held. Those are the states that were stable in r²SCAN or might become so, and the hybrid hasn't tested any other charge. The valence-band top is the perfect cell's highest level, moved by r²SCAN's step from its k-point to the true top, and the gap of 5.1 eV is HSE06's by our DFT code. These values leave out spin–orbit coupling, which narrows the ground state's gap by 0.02 eV.", "At a charge of +1 its lowest structure was run only without spin, between two states that have spin. So a lower state there may have been missed, and the level that skips it isn't settled.", "A hybrid can put a charge's structures and spins in another order than r²SCAN does, and tends to favour bonds between anions. So any other one that r²SCAN had relaxed was to be repeated too, if by r²SCAN's differences of energy it would come within 0.2 eV of being stable in HSE06, or within 0.8 eV where it has more such bonds than r²SCAN's choice. That added three runs, at a charge of +1 and 0. For the charge of +1, a state with one more such bond and no unpaired electron lies 0.12 eV below the first one that HSE06 ran, and takes its place. r²SCAN had put it 0.06 eV above its own choice.", "As the Fermi level rises through the gap, the defect's charge seems to go from +3 to +2, then 0, then −3. (+3/+2) lies 1.19 eV above the valence-band top and 3.90 eV below the conduction-band bottom. (+2/0) isn't settled, and came out 1.30 eV above the valence-band top and 3.79 eV below the conduction-band bottom. It takes more than one electron at once, but there the charge +1 lies 0.09 eV higher, so near that a negative U isn't shown. (0/−3) lies 1.36 eV above the valence-band top and 3.73 eV below the conduction-band bottom. It takes more than one electron at once (negative U), and there the charge −1 lies 0.55 eV higher and −2 lies 0.46 eV higher.", "Counting from the valence-band top, the study from r²SCAN's energies, in the same gap, has (+3/+2) at 1.10 eV; (+2/−3) at 1.29 eV.", "At a charge of −3, its 6 nearest O (at first 2.39 Å away) move about 0.05 Å outwards. At a charge of 0, with one unpaired electron and 94% of the atoms' spin on two O, one O atom nearby moves 1.7 Å, and then has 1 O at 1.34 Å. At a charge of +2, with one unpaired electron and 93% of the atoms' spin on three O, one O atom nearby moves 2.1 Å, into the empty site, and then has 2 O at 1.36 Å. At a charge of +3, one O atom nearby moves 2.5 Å, into the empty site, and then has 2 O at 1.42 to 1.53 Å, while one other O atom moves 1.8 Å, and 4 atoms have between them formed 3 O–O bonds of 1.42 to 1.53 Å.", "At a charge of +2, HSE06 leaves a force of 1.2 eV/Å, net of any in the perfect cell, on an atom, so that state might gain up to some tenths of an eV by relaxing.", "At a charge of +2, +1 and 0 at least one starting structure didn't settle, or rearranged the whole cell, and is left out. At a charge of −1 or above, the vacancy's holes can bond the anions around it in many ways. So further starting structures brought those anions together, or moved one towards the empty site. The most promising new structures, if any, were also relaxed in r²SCAN, and count where it finds them clearly lower. A still lower one isn't ruled out."], "on_the_method": {"known_error": "This sort of defect wasn't checked systematically, but donors' levels deeper than 0.1 eV were 0.3 eV from measured ones on average, and anion vacancies' 0.5 eV."}}, "run_times": {"this_property": ["Our DFT code, r²SCAN single point (20 atoms, 36 k-points): 9 s on 4 vCPUs (AMD EPYC).", "Our DFT code, r²SCAN single point (20 atoms, 108 k-points): 12 s on 16 vCPUs (AMD EPYC).", "Our DFT code, HSE06 single point with band energies (20 atoms, 18 k-points, bands at 4 k-points): 1.7 min on 16 vCPUs (AMD EPYC).", "Our DFT code, r²SCAN single point with band energies (20 atoms, 75 k-points, bands at 4 k-points): 13 s on 4 vCPUs (AMD EPYC).", "Our DFT code, r²SCAN DFPT Γ-point phonons, permittivity and Born charges with their ground state (20 atoms, 36 k-points, further k-points of its own for the field's response): 80 s on 16 vCPUs (AMD EPYC).", "pydefect, finite-size charge corrections, 63 runs: 2 to 5 s each on 4 vCPUs, summing to 2.6 min.", "Its runs, timed or not, include those on the perfect crystal, and the semilocal search for the defect's structures."]}}